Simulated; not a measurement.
{"formula": "CrNi3Pt4", "space_group": "I4/mmm", "property": "relaxed structure and formation energy", "method": {"name": "r²SCAN", "program": "dft", "known_error": "On magnetic metals in our tests, it missed measured formation enthalpies by 0.08 eV per atom and volumes by 2% on average. Its competing phases and elements may have used any of our builds. Put on one zero, their energies agreed within 0.13 meV per atom in nine of ten, but about one magnetic run in fifty ended in another state."}, "notes": ["A learned potential took the relaxation's first steps, and DFT finished it. No distortion of lower symmetry was looked for, except any that an order of spins or orbitals brings, so the crystal may be unstable against one.", "The values with spin–orbit coupling rest on a further run, with no atom moved and the spins started along c. All the others leave it out.", "The hull is built from a list of measured and predicted phases of these elements, in the same method. Most of those were relaxed by a learned potential and then loosely by DFT, which in a few left the potential's cell as it was.", "In our tests the cohesive energies of 22 transition metals missed by 0.4 eV per atom on average, and a compound carries its elements' errors in proportion.", "The states at the Fermi level are averaged over about 0.1 eV.", "A label such as Ni1 counts that element's sites, in the structure's order.", "The formation energy is relative to antiferromagnetic bcc Cr, ferromagnetic fcc Ni and fcc Pt.", "Our list of phases has no other structure of this formula, so none was compared.", "r²SCAN puts the magnetic metals Cr, Fe and Co too low in energy beside many of their compounds, so one that has been made can seem unstable, most of all where that element is among its competing phases. In our tests, the formation energies of CoSb, Co₂P, Zr₂Co, HfCo₂, FeGe, FeSi and Cr₃Si lay about 0.1 to 0.2 eV per atom above measured ones, but those of Pt's alloys with Cr or Fe (CrPt₃, FePt, FePt₃ and Fe₃Pt) lay about as far below.", "r²SCAN can give a metal moments that are too large, or that the real one lacks, and can choose the wrong order."], "caution": "Some of these results are doubtful; see the notes after them.", "structure": {"cell": {"a": 3.852, "c": 14.454}, "sites": [["Cr", "2a", 0, 0, 0], ["Ni", "2b", 0, 0, 0.5], ["Ni", "4e", 0, 0, 0.2506], ["Pt", "8g", 0, 0.5, 0.1274]], "relaxed_in": "r²SCAN", "before_relaxation": {"source": "a calculated one from the Alexandria database", "space_group": "I4/mmm", "cell": {"a": 3.838, "c": 14.782}, "sites": [["Cr", "2a", 0, 0, 0], ["Ni", "2b", 0, 0, 0.5], ["Ni", "4e", 0, 0, 0.2517], ["Pt", "8g", 0, 0.5, 0.1245]]}}, "values": {"formation_energy_eV_per_atom": -0.206, "energy_above_hull_meV_per_atom": 21, "cohesive_energy_eV_per_atom": 5.23, "band_gap_eV": 0.0, "states_at_fermi_level_per_eV_per_atom": 0.98, "unenhanced_sommerfeld_coefficient_mJ_per_K2_per_mol_of_atoms": 2.31, "density_g_per_cm3": 15.62, "volume_Å3_per_atom": 13.4, "magnetic_order": "ferrimagnetic", "kind_of_order_is_decided_in_this_method": false, "net_moment_μB_per_formula_unit": 0.21, "formation_energy_with_spin_orbit_eV_per_atom": -0.196, "band_gap_with_spin_orbit_eV": 0.0, "states_at_fermi_level_with_spin_orbit_per_eV_per_atom": 1.01, "dimensions_of_bonding": 3, "is_polar": false, "nearest_neighbours_Å": {"Ni–Pt": 2.61, "Cr–Pt": 2.66}, "neighbours": {"Cr": "8 Pt at 2.66 Å and 4 Ni at 2.72 Å [cuboctahedron]", "Ni1": "8 Pt at 2.66 Å and 4 Cr at 2.72 Å [cuboctahedron]", "Ni2": "8 Pt (4 at 2.61 and 4 at 2.62 Å) and 4 Ni at 2.72 Å [cuboctahedron]", "Pt": "6 Ni (2 at 2.61, 2 at 2.62 and 2 at 2.66 Å), 2 Cr at 2.66 Å and 4 Pt at 2.72 Å [cuboctahedron]"}, "shortest_distances_of_other_pairs_Å": {"Cr–Cr": 3.85}, "lowest_mixture_of_other_formulas": [{"formula": "CrPt2", "space_group": "I4/mmm", "share_of_atoms": 0.375, "formation_energy_eV_per_atom": -0.413, "structure_is_from": "our own calculations"}, {"formula": "NiPt", "space_group": "P4/mmm", "share_of_atoms": 0.375, "formation_energy_eV_per_atom": -0.132, "structure_is_from": "the Materials Project"}, {"formula": "Ni3Pt", "space_group": "Pm-3m", "share_of_atoms": 0.25, "formation_energy_eV_per_atom": -0.09, "structure_is_from": "the Materials Project"}], "energy_above_that_mixture_meV_per_atom": 21}, "notes_on_the_results": {"notes": ["The magnetic order is undecided, since the lowest states are too close to rank with confidence."]}, "run_times": {"relaxation_and_ground_state": ["The learned potential PET-OMat, first guess at the structure, which DFT may not use (8 atoms): 9 s on 4 vCPUs (AMD EPYC).", "r²SCAN single point, 9 runs: from 9 s (8 atoms, 400 k-points, light settings) to 29 s (16 atoms, 196 k-points, spin-polarised, light settings) on 4 vCPUs (AMD EPYC), summing to 2.6 min.", "r²SCAN single point, 4 runs (spin-polarised): from 13 s (16 atoms, 200 k-points, light settings) to 25 s (16 atoms, 400 k-points) on 16 vCPUs (AMD EPYC), summing to 81 s.", "r²SCAN relaxation, 5 runs (spin-polarised): from 10 s (8 atoms, 400 k-points, 5 steps) to 38 s (16 atoms, 400 k-points, 4 steps) on 16 vCPUs (AMD EPYC), summing to 2.1 min.", "r²SCAN single point with band energies (8 atoms, 800 k-points, bands at 184 k-points, spin-polarised): 18 s on 16 vCPUs (AMD EPYC).", "r²SCAN single point with density of states (8 atoms, 243 k-points, 1,944-point k-mesh for the density of states, spin-polarised): 13 s on 16 vCPUs (AMD EPYC).", "r²SCAN+SOC single point with density of states (8 atoms, 243 k-points, 1,944-point k-mesh for the density of states): 21 s on 16 vCPUs (AMD EPYC).", "Together these used 80 vCPU-minutes."]}}